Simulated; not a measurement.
{"material": "amorphous Al₀.₈In₀.₂O₁.₅ on 4H-SiC", "family": "amorphous insulators on GaN and silicon carbide", "design": {"channel": "4H-SiC", "host": "Al", "guest": "In", "share": 0.2, "nitrogen": 0}, "what": "one cell of amorphous Al₀.₈In₀.₂O₁.₅", "formula": "Al40In10O75", "method": "Quenched from the melt with the learned potential PET-MAD, which also gave the vibrations, and relaxed with its cell in r²SCAN (our DFT code). The gap with vibrations is from one snapshot, so its difference from the gap at rest is noisy. A gap is at Γ. It passes over one filled level for every 20 anions, and up to as many empty ones that are spread over fewer than ten atoms. Our DFT code is version 0.2.0, and VASP is version 6.6.1, in our patched build r10. PET-MAD gives forces in two ways, as the gradient of its energy and by a quicker direct prediction, which needn't agree with it. This cell was quenched with the gradient, and the glasses in the method's own check against measurements with the direct forces. The optical permittivity is from r²SCAN in VASP.", "check_against_measurements": {"summary": "Barriers for holes were compared with 18 photoemission values from three groups, mostly of simple oxides on GaN. A change of insulator within one group's values was 0.63 eV off, against 1.03 eV for predicting no change, but among the metal oxides alone it was hardly better than predicting no change. Barriers for electrons failed the same check (1.6 eV off, no better than no change), and oxynitrides, the interface's own dipole and the other properties are unchecked.", "properties": {"barrier for holes": {"bar": "missed, with an error in a change of 0.63 eV, where 0.5 was allowed and predicting no change gives 1.03", "least_change_taken_as_resolved": "0.65 eV"}}, "failed": {"barrier for electrons": "an error in a change of 1.63 eV, against a bar of 0.50 and 1.60 for predicting no change"}}, "known_limit": "Against 12 measured cases on GaN and SiC, ten of this method's conduction edges were within about 0.8 eV, as often high as low. MgO's was about 3 eV too low, and that of an oxide of Al and Ti 1.5 eV too high. So a change in the barrier for electrons between insulators was no better than predicting none.", "caveats": ["By our own rule, a cell is partly crystallised if its cations' strongest Bragg peak is over half a perfect crystal's. Glassy ones have 0.15 to 0.4 of it, and some lie between.", "The hybrid's gaps of these glasses can miss those of real films by about 2 eV either way. Silica's is 9.9 eV against a measured 8.9 (Afanas'ev and Stesmans, 2000), and MgO's barriers on GaN are 2.3 eV for holes and 0.1 for electrons, against a measured 1.2 and 2.8 (Supardan and colleagues, 2019)."], "quench_ps": 13.8, "partly_crystallised": false, "density_g_cm3": 3.841, "optical_permittivity_zz": 2.989, "gap_ev": {"r2scan": 2.982, "hse06": 4.059, "dielectric_dependent_pbe0": 5.643, "dielectric_dependent_pbe0_with_vibrations": 5.342}, "cations": {"Al": {"anions_around": 4.3, "median_bond_angstrom": 1.798}, "In": {"anions_around": 5.4, "median_bond_angstrom": 2.18}}, "largest_force_left_ev_angstrom": 0.019, "structure_from_learned_potential": {"lattice_angstrom": [[11.402, 0.0, 0.0], [0.0, 11.402, 0.0], [0.0, 0.0, 11.402]], "sites_fractional": [["O", 0.8731, 0.5447, 0.2581], ["O", 0.687, 0.7146, 0.2304], ["O", 0.0863, 0.3976, 0.1981], ["O", 0.7134, 0.45, 0.9758], ["Al", 0.8112, 0.1784, 0.3711], ["O", 0.4906, 0.3688, 0.4668], ["Al", 0.2229, 0.0459, 0.3459], ["O", 0.159, 0.9907, 0.4802], ["Al", 0.275, 0.4515, 0.6714], ["O", 0.2939, 0.4431, 0.9461], ["O", 0.5754, 0.7525, 0.4227], ["O", 0.3549, 0.8061, 0.5659], ["Al", 0.498, 0.7423, 0.5535], ["O", 0.9752, 0.6901, 0.7972], ["Al", 0.5319, 0.7523, 0.0056], ["O", 0.2827, 0.1847, 0.4387], ["Al", 0.6468, 0.3671, 0.4923], ["Al", 0.9702, 0.3334, 0.4873], ["Al", 0.1014, 0.239, 0.1671], ["Al", 0.4286, 0.2297, 0.4359], ["In", 0.3055, 0.8989, 0.9124], ["In", 0.6701, 0.9832, 0.0644], ["Al", 0.3423, 0.3011, 0.9862], ["Al", 0.1725, 0.4412, 0.062], ["O", 0.2323, 0.1269, 0.68], ["Al", 0.4155, 0.5094, 0.4523], ["In", 0.0645, 0.7773, 0.3767], ["O", 0.1737, 0.886, 0.2881], ["Al", 0.8542, 0.6882, 0.6937], ["O", 0.0486, 0.4592, 0.963], ["O", 0.9854, 0.1597, 0.0905], ["Al", 0.5583, 0.7976, 0.2703], ["O", 0.2205, 0.2857, 0.0768], ["O", 0.0574, 0.2149, 0.8223], ["In", 0.2452, 0.6916, 0.6547], ["O", 0.1491, 0.6748, 0.9316], ["Al", 0.8343, 0.2, 0.1084], ["Al", 0.0651, 0.57, 0.8536], ["O", 0.4619, 0.8107, 0.8802], ["O", 0.1356, 0.5415, 0.7151], ["O", 0.2382, 0.5731, 0.1227], ["O", 0.4855, 0.329, 0.0437], ["Al", 0.8995, 0.9768, 0.7514], ["Al", 0.0554, 0.7975, 0.8751], ["O", 0.4034, 0.7444, 0.2552], ["O", 0.3585, 0.9939, 0.2746], ["O", 0.5961, 0.2449, 0.8419], ["O", 0.482, 0.1968, 0.2975], ["O", 0.7557, 0.5894, 0.7707], ["O", 0.901, 0.0569, 0.4083], ["O", 0.8136, 0.8511, 0.7174], ["Al", 0.3073, 0.8583, 0.2179], ["In", 0.788, 0.9408, 0.3174], ["O", 0.6615, 0.4148, 0.6416], ["O", 0.7802, 0.7176, 0.5534], ["O", 0.1356, 0.1282, 0.259], ["O", 0.8343, 0.1206, 0.7702], ["O", 0.0774, 0.654, 0.2386], ["O", 0.3525, 0.5802, 0.7582], ["In", 0.8501, 0.7238, 0.1335], ["O", 0.7747, 0.1247, 0.2334], ["Al", 0.8832, 0.4349, 0.9869], ["Al", 0.5514, 0.2564, 0.1681], ["In", 0.4493, 0.1825, 0.7314], ["O", 0.7173, 0.4662, 0.4009], ["Al", 0.9268, 0.2504, 0.7614], ["O", 0.2859, 0.5357, 0.5354], ["O", 0.7106, 0.9706, 0.5047], ["Al", 0.6932, 0.1194, 0.8441], ["O", 0.5292, 0.4878, 0.8502], ["O", 0.9984, 0.9919, 0.6411], ["O", 0.4118, 0.5174, 0.302], ["O", 0.8845, 0.3112, 0.3576], ["O", 0.6673, 0.3344, 0.2152], ["O", 0.0498, 0.2023, 0.5026], ["O", 0.409, 0.3666, 0.6863], ["In", 0.0121, 0.9881, 0.045], ["O", 0.6017, 0.9513, 0.2988], ["Al", 0.025, 0.5121, 0.2823], ["Al", 0.7169, 0.8503, 0.5971], ["Al", 0.6324, 0.0926, 0.5548], ["Al", 0.4971, 0.0499, 0.2462], ["O", 0.5317, 0.8591, 0.1155], ["O", 0.8673, 0.3511, 0.1174], ["O", 0.2635, 0.8172, 0.0771], ["Al", 0.1486, 0.7038, 0.0907], ["Al", 0.3781, 0.6042, 0.1844], ["O", 0.0363, 0.4689, 0.438], ["Al", 0.7915, 0.4092, 0.2601], ["O", 0.6982, 0.2147, 0.4764], ["O", 0.8726, 0.5953, 0.0006], ["Al", 0.1917, 0.2184, 0.5602], ["O", 0.0264, 0.8027, 0.0541], ["O", 0.6376, 0.9758, 0.889], ["O", 0.6159, 0.0671, 0.7055], ["Al", 0.1877, 0.1451, 0.8352], ["Al", 0.8109, 0.4514, 0.6981], ["O", 0.8912, 0.3251, 0.6218], ["Al", 0.3948, 0.5514, 0.9053], ["O", 0.8694, 0.3797, 0.8324], ["O", 0.1716, 0.3541, 0.6166], ["In", 0.2604, 0.9536, 0.6338], ["O", 0.5765, 0.8255, 0.6602], ["O", 0.4465, 0.6234, 0.0375], ["In", 0.7472, 0.6465, 0.3909], ["O", 0.3996, 0.9924, 0.7632], ["Al", 0.5932, 0.3696, 0.9317], ["O", 0.1892, 0.8353, 0.7704], ["O", 0.4842, 0.1366, 0.5442], ["O", 0.9708, 0.9281, 0.8771], ["Al", 0.7345, 0.5959, 0.9227], ["O", 0.3286, 0.205, 0.8718], ["O", 0.0948, 0.6965, 0.5357], ["Al", 0.0161, 0.0521, 0.5078], ["Al", 0.0578, 0.5485, 0.572], ["O", 0.5046, 0.5844, 0.5696], ["O", 0.5421, 0.1083, 0.1121], ["O", 0.9135, 0.5502, 0.6271], ["Al", 0.5395, 0.9195, 0.7819], ["O", 0.6757, 0.7216, 0.9766], ["O", 0.1806, 0.0272, 0.9404], ["O", 0.8866, 0.787, 0.335], ["O", 0.828, 0.9141, 0.1293], ["O", 0.7547, 0.1435, 0.992], ["Al", 0.5216, 0.4794, 0.6916]]}, "structure_after_r2scan": {"lattice_angstrom": [[11.558, -0.008, 0.066], [-0.008, 11.392, 0.067], [0.066, 0.067, 11.254]], "sites_fractional": [["O", 0.8727, 0.5441, 0.2581], ["O", 0.691, 0.7176, 0.2306], ["O", 0.0828, 0.397, 0.1989], ["O", 0.7112, 0.4495, 0.9763], ["Al", 0.8116, 0.1771, 0.3721], ["O", 0.4942, 0.3681, 0.4674], ["Al", 0.2262, 0.0464, 0.3444], ["O", 0.1619, 0.993, 0.4808], ["Al", 0.2785, 0.4521, 0.6701], ["O", 0.2941, 0.4434, 0.9489], ["O", 0.5743, 0.7498, 0.4223], ["O", 0.3582, 0.8066, 0.5662], ["Al", 0.4991, 0.7417, 0.5562], ["O", 0.9759, 0.6917, 0.7964], ["Al", 0.5289, 0.7528, 0.0026], ["O", 0.2848, 0.1851, 0.4383], ["Al", 0.6477, 0.3654, 0.492], ["Al", 0.9697, 0.3322, 0.4863], ["Al", 0.0986, 0.2389, 0.1694], ["Al", 0.4287, 0.2308, 0.4367], ["In", 0.3034, 0.8986, 0.9106], ["In", 0.6722, 0.9796, 0.0672], ["Al", 0.3408, 0.3012, 0.9896], ["Al", 0.1713, 0.4419, 0.063], ["O", 0.2287, 0.1237, 0.6813], ["Al", 0.4209, 0.5094, 0.4514], ["In", 0.0634, 0.7796, 0.3734], ["O", 0.1772, 0.8859, 0.2876], ["Al", 0.8534, 0.6897, 0.6963], ["O", 0.0474, 0.4626, 0.9648], ["O", 0.9849, 0.1598, 0.0928], ["Al", 0.5592, 0.7955, 0.2687], ["O", 0.2177, 0.2855, 0.0788], ["O", 0.0546, 0.2119, 0.8228], ["In", 0.2438, 0.6915, 0.6511], ["O", 0.1491, 0.6748, 0.9294], ["Al", 0.8353, 0.1983, 0.1067], ["Al", 0.066, 0.5715, 0.8514], ["O", 0.4587, 0.8125, 0.8781], ["O", 0.1335, 0.5412, 0.7112], ["O", 0.2368, 0.5727, 0.1266], ["O", 0.4831, 0.3283, 0.0451], ["Al", 0.8974, 0.9764, 0.7497], ["Al", 0.0556, 0.7993, 0.8742], ["O", 0.4034, 0.742, 0.2572], ["O", 0.3599, 0.9937, 0.2729], ["O", 0.5962, 0.2456, 0.843], ["O", 0.4829, 0.1951, 0.2982], ["O", 0.7566, 0.5882, 0.7722], ["O", 0.9035, 0.0573, 0.4053], ["O", 0.8099, 0.8508, 0.7224], ["Al", 0.3101, 0.8568, 0.2181], ["In", 0.7884, 0.9402, 0.3185], ["O", 0.6643, 0.4131, 0.6424], ["O", 0.7799, 0.7206, 0.5546], ["O", 0.1349, 0.128, 0.2619], ["O", 0.8332, 0.1203, 0.7675], ["O", 0.0708, 0.6554, 0.2336], ["O", 0.3469, 0.5805, 0.7584], ["In", 0.8584, 0.7227, 0.1395], ["O", 0.7735, 0.1248, 0.2339], ["Al", 0.882, 0.4369, 0.9874], ["Al", 0.5533, 0.2562, 0.1688], ["In", 0.4493, 0.184, 0.7347], ["O", 0.7173, 0.4666, 0.4006], ["Al", 0.9257, 0.2497, 0.7633], ["O", 0.2924, 0.5371, 0.5329], ["O", 0.7095, 0.9712, 0.5035], ["Al", 0.6927, 0.1196, 0.844], ["O", 0.5273, 0.489, 0.8501], ["O", 0.9908, 0.9836, 0.6333], ["O", 0.4157, 0.5135, 0.2992], ["O", 0.8833, 0.3107, 0.3581], ["O", 0.6652, 0.3367, 0.2165], ["O", 0.0511, 0.2031, 0.5044], ["O", 0.4121, 0.3674, 0.6876], ["In", 0.0118, 0.9896, 0.0431], ["O", 0.603, 0.9496, 0.2963], ["Al", 0.0221, 0.5123, 0.2817], ["Al", 0.7166, 0.8517, 0.6003], ["Al", 0.6302, 0.092, 0.5538], ["Al", 0.4985, 0.0487, 0.2464], ["O", 0.5306, 0.857, 0.115], ["O", 0.8647, 0.35, 0.1174], ["O", 0.2654, 0.8148, 0.0772], ["Al", 0.1497, 0.7039, 0.0893], ["Al", 0.3765, 0.6032, 0.1841], ["O", 0.0356, 0.4685, 0.4387], ["Al", 0.7899, 0.4092, 0.2591], ["O", 0.6979, 0.214, 0.4767], ["O", 0.8676, 0.5964, 0.0032], ["Al", 0.192, 0.2173, 0.5602], ["O", 0.0307, 0.8046, 0.0509], ["O", 0.6347, 0.9768, 0.8915], ["O", 0.6158, 0.0673, 0.706], ["Al", 0.1856, 0.1463, 0.8363], ["Al", 0.8114, 0.4516, 0.6988], ["O", 0.8922, 0.3261, 0.6227], ["Al", 0.3934, 0.5517, 0.904], ["O", 0.8705, 0.3797, 0.8341], ["O", 0.1804, 0.3512, 0.6197], ["In", 0.2663, 0.9545, 0.6319], ["O", 0.5764, 0.8267, 0.661], ["O", 0.4438, 0.6238, 0.0361], ["In", 0.7448, 0.6465, 0.3936], ["O", 0.4012, 0.9958, 0.7627], ["Al", 0.5917, 0.3708, 0.9328], ["O", 0.1895, 0.8369, 0.768], ["O", 0.4837, 0.1358, 0.5453], ["O", 0.9719, 0.9301, 0.8744], ["Al", 0.7319, 0.5967, 0.9259], ["O", 0.325, 0.2067, 0.8732], ["O", 0.0968, 0.6961, 0.5313], ["Al", 0.0184, 0.0521, 0.5037], ["Al", 0.0536, 0.5513, 0.5716], ["O", 0.5078, 0.5833, 0.5717], ["O", 0.5469, 0.1088, 0.1118], ["O", 0.9113, 0.553, 0.6261], ["Al", 0.539, 0.9222, 0.7829], ["O", 0.6694, 0.7223, 0.9709], ["O", 0.1801, 0.0268, 0.9424], ["O", 0.8885, 0.7874, 0.3347], ["O", 0.8312, 0.9134, 0.1283], ["O", 0.7577, 0.1414, 0.9904], ["Al", 0.5257, 0.4759, 0.6911]]}, "run_times": ["r²SCAN and HSE06 on the channel's crystal in our DFT code (8 atoms): 8 s on 16 vCPUs (Intel Xeon).", "melt and quench of the insulator on the channel with PET-MAD, 10 runs (295 atoms): 730 to 3,241 s each on 16 vCPUs (AMD EPYC, Intel Xeon).", "r²SCAN relaxation of the stack in our DFT code, 10 runs (391 atoms): 128 to 475 s each on 16 vCPUs (AMD EPYC, Intel Xeon).", "melt, quench and vibrations of the glass with PET-MAD, on its energy's gradient, 6 runs (125 atoms): 5,043 to 5,332 s each on 4 vCPUs (AMD EPYC).", "r²SCAN relaxation of the glass in our DFT code, 6 runs (125 atoms): 75 to 488 s each on 16 vCPUs (AMD EPYC, Intel Xeon).", "levels of the glass in our DFT code, once with HSE06 and twice with dielectric-dependent PBE0, 6 runs (125 atoms): 154 to 450 s each on 16 vCPUs (AMD EPYC, Intel Xeon)."]}